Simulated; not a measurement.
{"series": "Capture at the levels of Rh_i in α-Al₂O₃", "what_changes": "the charge", "about": "These values are gathered from the members' own records, and the series may have further members that aren't given here. A pair of members is compared in the methods that have both. The methods disagree on it if two put it in opposite orders, each by more than any stated margin, and it's otherwise too close to tell if one is within that margin. Signs are counted likewise. A percentage is null where the mean size is within the margin. Agreement between methods doesn't show that they're right.", "quantities": [{"quantity": "the level above the valence band, in eV", "methods_and_checks": ["DFT, in supercells of 120 to 224 sites, with the screened hybrid HSE06, r²SCAN with 1/ε∞ of exact exchange (DD-r²SCAN), the middle-range hybrid HISS and plain r²SCAN. Each has its own band edges and its own curves, along the line between the two charges' minima. A small v is a vacancy. HSE06's levels passed their lab check, missing 55 measured ones, mostly in Si, Ge and GaN, by 0.13 eV on average (10% of the gap), while HISS's and r²SCAN's failed it. HSE06's differences within a host missed by 0.14 eV, nearly their own mean size, its only three in oxides were about 0.4 eV too shallow, and no gate oxide or silicon nitride was checked."], "members": [{"member": "(+2/+1)", "note": "Its own record has further notes.", "HSE06": 3.95, "DD-r²SCAN": 4.8, "HISS": 4.56, "r²SCAN": 3.15}, {"member": "(+1/0)", "note": "Its own record has further notes.", "HSE06": 5.61, "DD-r²SCAN": 6.96, "HISS": 6.48, "r²SCAN": 4.83}, {"member": "(0/-1)", "note": "Its own record has further notes.", "HSE06": 5.85, "DD-r²SCAN": 7.17, "HISS": 6.8, "r²SCAN": 4.97}, {"member": "(-1/-2)", "note": "Its own record has further notes. The search for starts, in HSE06 or r²SCAN, met a state well under its own lowest Rh_i(-2), at this charge or another, in which the host had rearranged further or another defect had formed. That state wasn't taken as a start.", "HSE06": 7.64, "r²SCAN": 6.79}], "agreement": {"margin": 0.03, "all methods": {"on_each_member's_sign": {"agree": 4, "disagree": 0}, "on_each_pair's_order": {"agree": 6, "disagree": 0}}, "r²SCAN against HSE06": {"on_each_member's_sign": {"agree": 4, "disagree": 0}, "on_each_pair's_order": {"agree": 6, "disagree": 0}, "mean_difference": -0.828, "mean_absolute_difference_as_percent_of_the_mean_size": 14.4, "mean_absolute_difference_in_changes_between_members_as_percent_of_their_mean_size": 3.1}, "DD-r²SCAN against HSE06": {"on_each_member's_sign": {"agree": 3, "disagree": 0}, "on_each_pair's_order": {"agree": 3, "disagree": 0}, "mean_difference": 1.17, "mean_absolute_difference_as_percent_of_the_mean_size": 22.8, "mean_absolute_difference_in_changes_between_members_as_percent_of_their_mean_size": 26.3}, "HISS against HSE06": {"on_each_member's_sign": {"agree": 3, "disagree": 0}, "on_each_pair's_order": {"agree": 3, "disagree": 0}, "mean_difference": 0.81, "mean_absolute_difference_as_percent_of_the_mean_size": 15.8, "mean_absolute_difference_in_changes_between_members_as_percent_of_their_mean_size": 17.9}}}, {"quantity": "the mean of the two charges' relaxation energies, in eV", "methods_and_checks": ["DFT, in supercells of 120 to 224 sites, with the screened hybrid HSE06, r²SCAN with 1/ε∞ of exact exchange (DD-r²SCAN), the middle-range hybrid HISS and plain r²SCAN. Each has its own band edges and its own curves, along the line between the two charges' minima. A small v is a vacancy. These missed their lab check: 20 in HSE06, mostly in GaN, were too large by 0.17 eV on average (53% of their mean), as an offset and not a factor, though changes within a host were good to 28%."], "members": [{"member": "(+2/+1)", "note": "Its own record has further notes.", "HSE06": 1.62, "DD-r²SCAN": 1.72, "HISS": 1.73, "r²SCAN": 1.53}, {"member": "(+1/0)", "note": "Its own record has further notes.", "HSE06": 2.11, "DD-r²SCAN": 2.24, "HISS": 2.21, "r²SCAN": 2.11}, {"member": "(0/-1)", "note": "Its own record has further notes.", "HSE06": 1.91, "DD-r²SCAN": 2.09, "HISS": 2.06, "r²SCAN": 1.9}, {"member": "(-1/-2)", "note": "Its own record has further notes. HSE06's and r²SCAN's rest on an extended curve.", "HSE06": 1.69, "r²SCAN": 1.54}], "agreement": {"margin": 0.03, "all methods": {"on_each_member's_sign": {"agree": 4, "disagree": 0}, "on_each_pair's_order": {"agree": 5, "disagree": 0}}, "r²SCAN against HSE06": {"on_each_member's_sign": {"agree": 4, "disagree": 0}, "on_each_pair's_order": {"agree": 5, "disagree": 0}, "mean_difference": -0.0625, "mean_absolute_difference_as_percent_of_the_mean_size": 3.4, "mean_absolute_difference_in_changes_between_members_as_percent_of_their_mean_size": 31.4}, "DD-r²SCAN against HSE06": {"on_each_member's_sign": {"agree": 3, "disagree": 0}, "on_each_pair's_order": {"agree": 3, "disagree": 0}, "mean_difference": 0.137, "mean_absolute_difference_as_percent_of_the_mean_size": 7.3, "mean_absolute_difference_in_changes_between_members_as_percent_of_their_mean_size": 16.3}, "HISS against HSE06": {"on_each_member's_sign": {"agree": 3, "disagree": 0}, "on_each_pair's_order": {"agree": 3, "disagree": 0}, "mean_difference": 0.12, "mean_absolute_difference_as_percent_of_the_mean_size": 6.4, "mean_absolute_difference_in_changes_between_members_as_percent_of_their_mean_size": 10.2}}}, {"quantity": "the classical barrier to capturing an electron, in eV, where the level is in the gap and the curves give one under 2.5", "methods_and_checks": ["DFT, in supercells of 120 to 224 sites, with the screened hybrid HSE06, r²SCAN with 1/ε∞ of exact exchange (DD-r²SCAN), the middle-range hybrid HISS and plain r²SCAN. Each has its own band edges and its own curves, along the line between the two charges' minima. A small v is a vacancy. These missed their lab check: half of 16 in HSE06 were 0.12 to 2.3 eV where the measured activation energy is under 0.09, so a high one doesn't show that the real capture is slow."], "members": [{"member": "(+2/+1)", "note": "Its own record has further notes. HSE06's rests on an extended curve."}, {"member": "(+1/0)", "note": "Its own record has further notes. HSE06's is 0.0 to 0.1, by where the extension begins. r²SCAN's rests on an extended curve.", "r²SCAN": 0.04}, {"member": "(0/-1)", "note": "Its own record has further notes.", "HSE06": 0.09, "r²SCAN": 0.05}, {"member": "(-1/-2)", "note": "Its own record has further notes. HSE06's and r²SCAN's rest on an extended curve."}]}, {"quantity": "the classical barrier to capturing a hole, in eV, where the level is in the gap and the curves give one under 2.5", "methods_and_checks": ["DFT, in supercells of 120 to 224 sites, with the screened hybrid HSE06, r²SCAN with 1/ε∞ of exact exchange (DD-r²SCAN), the middle-range hybrid HISS and plain r²SCAN. Each has its own band edges and its own curves, along the line between the two charges' minima. A small v is a vacancy. These missed their lab check: half of 16 in HSE06 were 0.12 to 2.3 eV where the measured activation energy is under 0.09, so a high one doesn't show that the real capture is slow."], "members": [{"member": "(+2/+1)", "note": "Its own record has further notes. HSE06's, DD-r²SCAN's, HISS's and r²SCAN's rest on an extended curve."}, {"member": "(+1/0)", "note": "Its own record has further notes. HSE06's and r²SCAN's rest on an extended curve."}, {"member": "(0/-1)", "note": "Its own record has further notes. HSE06's is over 2.5."}, {"member": "(-1/-2)", "note": "Its own record has further notes. HSE06's is over 2.5."}]}]}